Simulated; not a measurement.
{"property": "core-level binding energies and their shifts (XPS)", "surface": "β-Si₃N₄(0001) with 6.0 NH₂ and 6.0 NH per nm²", "species": "What this step leaves on the surface.", "step": "First ligand exchange, on β-Si₃N₄(0001) with 6.0 NH₂ and 6.0 NH per nm²: AlMe₂Cl monomer binds at N–H and loses Me as CH₄", "equation": "N–H* + AlMe₂Cl → N–AlMeCl* + CH₄", "notation": "A star marks what is bound to the surface. Me is methyl. AlMe₂Cl arrives as a monomer. Such compounds can form dimers or chains, and the energies leave out what it takes to part those.", "molecules": ["AlMe₂Cl, chlorodimethylaluminium (DMAC)", "CH₄, methane"], "structure_from": "r²SCAN+rVV10 in our DFT code relaxed it, after a search with a learned potential. In that functional the step's energy is -2.21 eV, where a negative one is downhill. That doesn't show that the step occurs, and the product may have lower forms.", "series": ["Core levels after a step on several surfaces: AlMe₂Cl monomer binds at X–H and loses Me as CH₄, changing the surface", "Core levels after a step on β-Si₃N₄(0001) with 6.0 NH₂ and 6.0 NH per nm²: a precursor of Al binds at N–H and loses Me as CH₄, changing the rest of the precursor", "Core levels after a step on β-Si₃N₄(0001) with 6.0 NH₂ and 6.0 NH per nm²: AlMe₂Cl monomer binds at N–H and loses L as HL, changing which ligand L reacts"], "slab": "The slab was cut from the bulk crystal, with five atomic planes. Its lowest layers are held at the bulk's places, and their cut bonds are capped with H. Its top was annealed with the learned potential PET-MAD-S 1.6, and r²SCAN+rVV10 then chose among several forms. Here its cell has 45 Si, 69 N, 47 H, Al, C and Cl in all, on 1.50 nm², which makes 0.67 of the added species per nm². The crystal's own narrow channels run straight through the slab, to its held back.", "definition": "A binding energy is the energy that takes one electron out of that atom's core shell, with the other electrons relaxed and the nuclei held, as in the main line of an X-ray photoelectron spectrum (XPS). It counts from the clean face's vacuum level, with the substrate's own lines held where they are on the clean face, as spectra are aligned in practice. A measured spectrum counts from the sample's Fermi level, and so lies several eV lower, so it's the distances between the lines here, the substrate's included, that compare with one. A shift is this line less the other, so that a positive one is a higher binding energy. Its initial-state part is the change in the depth of the shell's Kohn–Sham level without a hole, and its final-state part is the rest, which is negative where the hole is better screened. Satellites, multiplets and vibrations are left out.", "method": "Plane-wave PAW DFT in VASP 6.6.1, in r²SCAN, HSE06 and PBEsol, all on that one structure, with a cutoff of 450 eV, real-space projectors, Gaussian smearing of 0.05 eV, the Γ point, and the Coulomb kernel cut off across the vacuum. The PAW files are Si_GW, N_GW, H, Al_GW, C and Cl_GW. Each energy is the difference of two self-consistent total energies, with and without the hole (ΔSCF). The hole is spherical and has no spin, and the rest of the core is frozen. The runs have no spin. The electron leaves the slab. Our own classical correction turns the thin slab, with a hole in every cell, into a thick solid with one hole. It treats the hole as a charge in a layered dielectric (after Komsa and Pasquarello, Phys. Rev. Lett. 110, 095505, 2013), whose permittivity is the slab's own answer to a field in r²SCAN. With a hole the bands' fillings are held, with few or no empty bands, so VASP's warnings of too few bands and of their order are expected. The energy is minimised until a step gains under 3 meV, or for at most 16 steps (twice, if those still gain over 30), in PBEsol from the ground state's orbitals, and then in each other functional from the last one's. That aims at the state which grows out of the ground state, though where the hole pulls an empty level down, electrons can drift into it. Charges are Bader's, from critic2, and count the hole's own. They're only a rough guide to a shift, since a hole makes its atom's basin swell, and the border between two atoms of one element moves easily. So a species' gain of Bader electrons overstates what the hole draws from the slab, most of all where its atom is bonded to the surface. A bond here is a distance within about 0.4 Å of the sum of two covalent radii. For H that is 0.3 Å, so a line's fragment may be named without an H that bridges to the surface.", "scale": "The calculation gives only differences, so each functional is made to match one measured line of each element, which no shift depends on: Al 2p3/2 at 72.7 eV from the Fermi level in aluminium (as given by Preobrajenski et al., 2021), with HSE06 made to match r²SCAN on AlCl3 gas instead; Cl 2p3/2 at 207.39 eV in HCl gas (as given by Beach, 1985); C 1s at 290.84 eV in CH4 gas (as given by Wang and Chong, 2025); N 1s at 405.52 eV in NH3 gas (as given by Jana and Herbert, 2023); Si 2p3/2 at 107.1 eV in SiH4 gas (our estimate from the 107.3 eV that Ozaki et al., 2016 give for Si 2p, which we take for the doublet's centre). ", "known_errors": "Our lab check was on OH, water and small molecules on oxides, half of them on TiO₂. r²SCAN missed 14 measured shifts between two lines of one element in one sample by 0.30 eV on average, or 11% of their mean size (HSE06 by 0.31 eV and PBEsol by 0.29 eV), and by 1.1 at most, and had the right sign in 14 of the 14 of 0.2 eV or more. It missed 4 distances between lines of unlike elements by 0.34 eV on average, or 0.16% (HSE06 by 0.26 eV and PBEsol by 0.53 eV), and by 0.5 at most. That met our own marks. It had no case like this one, with such a species on this sort of substrate, so these values' errors may be larger. The scale of Al is set in a metallic crystal, and carries over to other materials less well. On such scales r²SCAN's binding energies of gases were off from measurements by -0.1 to +0.1 eV for Sn, -1.2 to -0.3 eV for Ti, -1.1 to -0.3 eV for Cr, +0.3 to +0.4 eV for Fe and +0.2 to +0.9 eV for Co (at most 0.3%), and no other element was tested. A distance between such a line and another element's has that error too, and shifts between like compounds should be surer. On the molecules by which we chose the PAW files, r²SCAN's shifts differed on average from those of all-electron PySCF, whose whole core relaxes, by 0.15 eV for Al (6%; 6 molecules; 0.09 eV in the final-state part alone), 0.09 eV for Cl (3%; 7 molecules; 0.03 eV in the final-state part alone), 0.05 eV for C (1%; 10 molecules; 0.03 eV in the final-state part alone), 0.04 eV for N (1%; 8 molecules; 0.02 eV in the final-state part alone) and 0.18 eV for Si (7%; 6 molecules; 0.11 eV in the final-state part alone). In tests on a few insulators and semiconductors, a line moved by 0.03 eV on average and 0.16 at most with the holes twice as far apart, at the same coverage (21 holes, in PBEsol); by 0.03 eV on average and 0.10 at most with a thicker slab (9 holes, in PBEsol); by 0.01 eV on average and 0.08 at most with a finer k-mesh (15 holes, in PBEsol); by 0.03 eV on average and 0.13 at most with a cutoff of 600 eV and exact projectors (9 holes, in r²SCAN). Between our thin slabs of one compound, the distance of the substrate's own lines from each other varies by up to about 0.4 eV (0.7 in SrTiO₃). No shift of a surface species from a free molecule was checked against measurements, and such a one also has the error of the face's vacuum level. The lines are for this coverage, and include the field of the species in the other cells. In three PBEsol tests outside metals, a quarter of the coverage moved a line by 0.14 to 0.37 eV, or 14 to 27% of the species' change to the vacuum level. A line also depends on its structure: bonds 0.02 Å shorter moved one molecule's Hf 4f by 0.22 eV.", "substrate": {"about": "Its own lines are of a hole on one atom near the clean slab's middle, which is only 4 Å under its outermost atoms, moved by their initial-state shifts to the mean of that element's atoms there.", "binding_energy_eV": {"Si 2p3/2": {"r²SCAN": 104.67, "HSE06": 104.68, "PBEsol": 104.55}, "N 1s": {"r²SCAN": 400.42, "HSE06": 400.44, "PBEsol": 400.55}}, "standard_deviation_of_those_atoms'_levels_in_r²SCAN_eV": {"Si": 0.05, "N": 0.1}, "electronic_permittivity_in_the_slab's_middle_in_r²SCAN": 4.1, "change_of_the_vacuum_level_from_the_clean_face's_in_r²SCAN_eV": 0.59}, "lines": [{"line": "Al 2p3/2", "atom": "Al1", "which_is": "Al in CH3AlCl, bonded to C and Cl, and to 3 N of the surface", "atoms_like_it_with_itself": 1, "bond_lengths_ang": {"C": [1.99], "Cl": [2.23], "surface N": [1.86, 2.18, 2.24]}, "height_over_the_clean_face's_outermost_heavy_atom_ang": 0.2, "binding_energy_eV": {"r²SCAN": 77.58, "HSE06": 77.52, "PBEsol": 77.39}, "shifts": [{"from": "free AlMe2Cl's Al bonded to 2 C and Cl", "eV": {"r²SCAN": -2.88, "HSE06": -2.91, "PBEsol": -2.97}, "initial-state_part_in_r²SCAN_eV": -1.35, "final-state_part_in_r²SCAN_eV": -1.53}], "in_r²SCAN": {"bader_charge_without_and_with_the_hole_e": [2.38, 2.52], "species'_gain_of_bader_electrons_with_the_hole": 0.47, "correction_for_the_hole's_images_already_included_eV": 2.14}}, {"line": "Cl 2p3/2", "atom": "Cl2", "which_is": "Cl in CH3AlCl, bonded to Al", "atoms_like_it_with_itself": 1, "bond_lengths_ang": {"Al": [2.23]}, "hydrogen_bonds": ["accepted from N, 2.42 Å from the H", "accepted from N, 2.60 Å from the H", "accepted from N, 2.30 Å from the H"], "height_over_the_clean_face's_outermost_heavy_atom_ang": 1.2, "binding_energy_eV": {"r²SCAN": 202.64, "HSE06": 202.6, "PBEsol": 202.68}, "shifts": [{"from": "free AlMe2Cl's Cl bonded to Al", "eV": {"r²SCAN": -2.72, "HSE06": -2.73, "PBEsol": -2.68}, "initial-state_part_in_r²SCAN_eV": -1.36, "final-state_part_in_r²SCAN_eV": -1.36}], "in_r²SCAN": {"bader_charge_without_and_with_the_hole_e": [-0.83, -0.03], "species'_gain_of_bader_electrons_with_the_hole": 0.18, "correction_for_the_hole's_images_already_included_eV": 2.2}}, {"line": "C 1s", "atom": "C3", "which_is": "C in CH3AlCl, bonded to 3 H and Al", "atoms_like_it_with_itself": 1, "bond_lengths_ang": {"H": [1.09, 1.09, 1.1], "Al": [1.99]}, "height_over_the_clean_face's_outermost_heavy_atom_ang": 1.9, "binding_energy_eV": {"r²SCAN": 287.33, "HSE06": 287.36, "PBEsol": 287.44}, "shifts": [{"from": "free AlMe2Cl's C bonded to 3 H and Al", "eV": {"r²SCAN": -2.58, "HSE06": -2.58, "PBEsol": -2.56}, "initial-state_part_in_r²SCAN_eV": -1.47, "final-state_part_in_r²SCAN_eV": -1.11}], "in_r²SCAN": {"bader_charge_without_and_with_the_hole_e": [-0.65, -1.32], "species'_gain_of_bader_electrons_with_the_hole": 0.14, "correction_for_the_hole's_images_already_included_eV": 2.35}}, {"line": "N 1s", "atom": "N4", "which_is": "surface N bonded to 2 H and Si, and to Al of the species", "atoms_like_it_with_itself": 2, "bond_lengths_ang": {"H": [1.02, 1.02], "Si": [1.78], "species Al": [2.24]}, "hydrogen_bonds": ["donated to N, 2.20 Å from the H"], "height_over_the_clean_face's_outermost_heavy_atom_ang": 0.0, "binding_energy_eV": {"r²SCAN": 402.8, "HSE06": 402.81, "PBEsol": 402.77}, "shifts": [{"from": "the substrate's own line", "eV": {"r²SCAN": 2.38, "HSE06": 2.38, "PBEsol": 2.22}, "initial-state_part_in_r²SCAN_eV": 1.58, "final-state_part_in_r²SCAN_eV": 0.8}], "in_r²SCAN": {"bader_charge_without_and_with_the_hole_e": [-1.68, -1.45], "range_of_the_like_atoms'_initial-state_shifts_from_this_one_eV": [0.0, 0.24], "correction_for_the_hole's_images_already_included_eV": 2.07}}, {"line": "N 1s", "atom": "N5", "which_is": "surface N bonded to 2 Si, and to Al of the species", "atoms_like_it_with_itself": 1, "bond_lengths_ang": {"Si": [1.7, 1.7], "species Al": [1.86]}, "height_over_the_clean_face's_outermost_heavy_atom_ang": -1.5, "binding_energy_eV": {"r²SCAN": 399.96, "HSE06": 399.98, "PBEsol": 400.12}, "shifts": [{"from": "the substrate's own line", "eV": {"r²SCAN": -0.46, "HSE06": -0.45, "PBEsol": -0.43}, "initial-state_part_in_r²SCAN_eV": -0.53, "final-state_part_in_r²SCAN_eV": 0.07}], "in_r²SCAN": {"bader_charge_without_and_with_the_hole_e": [-2.32, -1.72], "correction_for_the_hole's_images_already_included_eV": 1.96}}], "agreement_of_the_functionals": {"shifts_whose_sign_they_agree_on": 5, "shifts_whose_sign_they_disagree_on": 0, "their_mean_span": "0.07 eV, or 3% of the shifts' mean size"}, "clean_face's_top_atoms'_binding_energies_in_r²SCAN_eV": ["N bonded to 2 H and Si, 0.0 Å deep: 402.16", "N bonded to H and 2 Si, 1.5 Å deep: 400.95", "N bonded to 3 Si, 1.2 Å deep: 400.59", "N bonded to 3 Si, 2.9 Å deep: 400.64"], "structure": {"about": "In Å, with z along the outward normal. The atoms with lines are numbered, and the rest of the species and the slab's nearest atoms follow.", "cell_ang": [[13.158, 0.0, 0.0], [-6.579, 11.395, 0.0], [0.0, 0.0, 22.0]], "atoms": ["Al1 0.00 0.00 0.00", "Cl2 -0.01 -2.02 0.93", "C3 0.03 1.09 1.66", "N4 -2.22 -0.22 -0.23", "N5 0.06 0.79 -1.68", "H -0.92 1.59 1.91", "H 0.80 1.87 1.70", "H 0.23 0.41 2.50", "H -2.55 0.26 0.60", "H -2.50 -1.20 -0.15", "Si 0.54 -0.07 -3.06", "Si -0.59 2.37 -1.68", "Si -2.91 0.56 -1.68", "H -0.63 3.09 0.53", "N 2.16 -0.20 -0.19", "H -0.59 -4.20 0.46", "H 1.42 -2.77 -0.88", "H 2.36 0.72 0.20", "H 0.77 3.59 -0.19", "H -1.57 -2.76 -1.02", "H 2.47 -0.87 0.51", "N -2.30 2.15 -1.51", "N -0.21 3.39 -0.34", "N -0.11 3.14 -3.14", "N -0.12 -1.68 -2.99", "N 2.27 -0.28 -3.10", "N 0.11 0.72 -4.56", "N -2.52 -0.31 -3.11", "H 0.93 -4.63 0.03", "N -2.32 -2.75 -1.70", "N -4.62 0.69 -1.70", "N -0.05 -4.85 -0.08"]}, "run_times": ["the ground state of a slab in VASP, in PBEsol and then r²SCAN and then HSE06, with its answer to a field (164 atoms): 1,296 s on 16 vCPUs (AMD EPYC).", "a core hole of a slab in VASP, in PBEsol and then r²SCAN and then HSE06, 5 runs (164 atoms): 734 to 1,043 s each on 16 vCPUs (AMD EPYC)."]}